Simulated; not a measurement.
{"formula": "Mg3Si4O10(OH)2", "space_group": "P-1", "property": "lattice thermal conductivity", "of": {"temperature_K": 600}, "method": {"name": "the phonons' Boltzmann equation with three-phonon, four-phonon and isotope scattering, and wave-like tunnelling between branches, on forces from r²SCAN+rVV10", "program": "The DFT code, phono3py 4.13 and FourPhonon 1.3, with our own scripts for the force constants", "known_error": "In our tests near 300 K, some in PBEsol, crystals that were too anharmonic for this method or had imaginary modes came out at 0.3 to 4 times the measured value."}, "notes": ["An element's sites are numbered in the order in which the structure lists them.", "Wavevectors q are in the reciprocal axes of the conventional cell.", "The remaining notes are on the crystal's structure and ground state.", "The gap in r²SCAN+rVV10 is typically 20 to 30% too narrow, by our tests."], "caution": "Some of these results are doubtful; see the notes after them.", "values": {"conductivity_W_per_m_K": null}, "structure": {"cell": {"a": 5.274, "b": 5.273, "c": 9.343, "alpha": 84.03, "beta": 79.78, "gamma": 60.15}, "sites": [["Mg", "1a", 0, 0, 0], ["Mg", "2i", 0.3334, 0.3334, 0.9998], ["H", "2i", 0.0649, 0.3403, 0.7808], ["Si", "2i", 0.2464, 0.9888, 0.2952], ["Si", "2i", 0.4206, 0.6781, 0.7048], ["O", "2i", 0.0335, 0.3379, 0.8854], ["O", "2i", 0.1044, 0.8795, 0.6466], ["O", "2i", 0.2987, 0.9958, 0.1188], ["O", "2i", 0.3689, 0.6717, 0.8812], ["O", "2i", 0.3633, 0.1849, 0.3555], ["O", "2i", 0.4282, 0.6532, 0.3535]], "relaxed_in": "r²SCAN+rVV10", "starting_structure": "a measured one from the Crystallography Open Database"}, "ground_state": {"method": "r²SCAN+rVV10", "program": "dft", "energy_above_hull_meV_per_atom": 0, "magnetic_order": "none"}, "notes_on_the_results": {"notes": ["The conductivity isn't settled, since the calculation gives its phonons a mean width of 11.7% of their frequencies, which is too wide for the method, whose limit is 8%. That width may be the method's error, since the crystal has stiff bonds, with phonons up to 3822 cm⁻¹, and where such bonds swing, as in a molecular ion, this method can overstate four-phonon scattering. Without four-phonon scattering, whose calculated rates are unsure once they are so high, the mean width would be 1.6%. The fitted force constants give no imaginary phonon.", "The solution itself came to 6.78 W/(m K), as a mean over directions. That and the figures below may be far off, and count as no values. In our tests, crystals that were too anharmonic mostly came out at 0.4 to 0.9 times their measured conductivities, but CuI at 4 times. The force constants were fitted to the forces in 142 randomly displaced supercells, with Born charges found by perturbation theory with r²SCAN.", "By direction, the solution came to 9.42 W/(m K) along a, 9.53 along b and 1.86 along c, and its principal values are 1.61, 9.12 and 9.60. The lowest lies 1° from the normal to a and b. The lowest isn't settled, since much of it is tunnelling between modes, which this method overestimates across weakly bound layers or chains.", "The heat capacity is 3.27 MJ/(m³ K). In displacements as large as classical thermal motion's, the cubic forces are 20% of the harmonic ones. The strongest bonds set that figure, which says little of a loosely held atom. Over all the modes, most of which carry little heat, the phonons' widths are on average 11.7% of their frequencies, and would be 1.6% without four-phonon scattering. Four-phonon collisions make 25% of the scattering of those that carry the heat.", "Half of the heat is carried by phonons below 131 cm⁻¹, and nine tenths below 282, in a spectrum that reaches 3822 and whose widest gap runs from 1159 to 3818. Half is carried by free paths of over 9.6 nm, in modes that hold 2.3% of the heat capacity. Half is carried by phonons that are faster than 4.4 km/s, and half by those that live longer than 1.7 ps. These medians follow whichever modes still carry the heat, so more scattering can raise them.", "By frequency, in steps of 50 cm⁻¹ from zero, the shares of the heat are 10, 27, 27, 10, 11, 6 and 3%, with 5% above 350. By branch, counted from the lowest at each wavevector, the first 6 carry 22, 23, 17, 3, 4 and 3%, and the other 57 together 27%.", "These are the 8 modes with the largest shares of the heat on this mesh of 245 wavevectors, each with its number of equivalent wavevectors, its frequency, speed and lifetime, and their joint share: branch 3 at q = (0, 0, 1/5), ×2, 32 cm⁻¹, 4.1 km/s, 27 ps, 1.8%; branch 1 at q = (0, 1/7, 0), ×2, 39 cm⁻¹, 4.5 km/s, 13 ps, 1.4%; branch 1 at q = (1/7, 1/7, 0), ×2, 33 cm⁻¹, 4.5 km/s, 12 ps, 1.3%; branch 3 at q = (1/7, 1/7, 0), ×2, 91 cm⁻¹, 7.3 km/s, 4.2 ps, 1.3%; branch 2 at q = (0, 0, 1/5), ×2, 23 cm⁻¹, 2.9 km/s, 35 ps, 1.2%; branch 1 at q = (1/7, 0, 0), ×2, 39 cm⁻¹, 4.3 km/s, 9.8 ps, 1.1%; branch 1 at q = (1/7, 0, 1/5), ×2, 46 cm⁻¹, 4.3 km/s, 11 ps, 1.0%; branch 1 at q = (0, 1/7, −1/5), ×2, 51 cm⁻¹, 4.3 km/s, 12 ps, 1.0%. The modes nearest Γ also stand for the longer waves that the mesh misses, so their shares, and those of the lowest frequencies, depend on the mesh. The four-phonon rates are sampled at random, so the lifetime and share of a mode that is scattered mostly that way can be far off.", "It would be 33% higher without four-phonon scattering, the same with one isotope of each element, and 5% lower by relaxation times, which treat every collision as resisting the flow. Tunnelling between modes gives 18% of it, or 1.2 W/(m K), which is left out of the shares of the heat above. Our own correction for the longest sound waves, which phono3py's mesh samples poorly, gives 8% of the conductivity. In grains of 100 nm, whose walls scatter every phonon, it is 6.02 W/(m K), or 89% as much. That includes 1.2 W/(m K) of tunnelling, which was calculated again with the walls' scattering added to the modes' widths. Of the heat in those grains, tunnelling aside, half is carried below 139 cm⁻¹ and nine tenths below 294, and the lowest three branches carry 58%. Tunnelling isn't calculated again for the mean values without four-phonon scattering and with one isotope of each element, but is held at 1.2 W/(m K).", "By the fitted force constants, the lowest optical mode at Γ is 110 cm⁻¹, moving the atoms mostly along a, with 54% of its kinetic energy on O (20% on O2 and 16% on O6) and 46% on Si (24% on Si2 and 22% on Si1); and the lowest mode of the waves that double the cell, at q = (0, 0, 1/2), is 19 cm⁻¹, moving the atoms mostly along a, with 50% of its kinetic energy on O, 30% on Si (15% on Si1 and 15% on Si2) and 19% on Mg (13% on Mg2). Under 40 cm⁻¹ the fit can be off by tens of cm⁻¹, and can hide a weak instability. A mode can be low because its atoms are heavy, so these shares needn't show which atom is held most loosely.", "At 600 K its phonons are strongly damped. Heat then also shifts their frequencies, which is left out, and can change the value by a third or more. The widths and the four-phonon share may be too high, and the conductivity too low, since the crystal has stiff bonds, with phonons up to 3822 cm⁻¹, and where such bonds swing, as in a molecular ion, this method can overstate four-phonon scattering. Hydrogen's zero-point motion is large, and its effect on the force constants is left out. In our test, r²SCAN gave LiH 1.5 times its measured conductivity, and NaH 3 times a pressed pellet's.", "In its harmonic spectrum, by frozen waves, a mode at Γ or on the zone's boundary is too soft, beside the calculation's noise, to be sure of its frequency or that it's real."]}, "run_times": {"this_property": ["Drawing of randomly displaced supercells: 3 s on 4 vCPUs (AMD EPYC).", "r²SCAN+rVV10 single point, 146 runs: from 6 s (63 atoms, 2×2×2 k-mesh) to 19 s (105 atoms, 2×2×2 k-mesh) on 16 vCPUs (AMD EPYC), summing to 25 min.", "r²SCAN DFPT permittivity and Born charges with their ground state (21 atoms, 60 k-points, further k-points of its own for the field's response): 15 s on 16 vCPUs (AMD EPYC).", "phono3py and FourPhonon, phonon Boltzmann transport with three-phonon scattering and randomly sampled four-phonon processes, after a fit of force constants to given forces (21 atoms, 245 three-phonon q-points): 21 min on 16 vCPUs (AMD EPYC).", "Together these used 12 vCPU-hours."]}}